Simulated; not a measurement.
{"formula": "Sb8Se3S9", "space_group": "P-1", "property": "Bader charges", "method": {"name": "r²SCAN+rVV10, with Bader's analysis of the density", "program": "our DFT code", "known_error": "In our tests on over 100 crystals, our DFT code's and VASP's mean charges of an element differed by 0.01 e in the median, and by about 0.3 e at most, in perchlorates, where our DFT code's match a calculation with all the electrons."}, "notes": ["Sites are numbered by element in the order of the structure's list, and are given only where an element's atoms differ by 0.05 e or more.", "A Bader charge is not an oxidation state: in a salt it's usually smaller, and in an alloy it also counts how the atoms share the space.", "Our own script averages the atoms' charges, and gives any maximum of the density on a bond between two like atoms of a non-metal or metalloid to those atoms.", "The values leave out spin–orbit coupling.", "The remaining notes are on the crystal's structure and ground state.", "The gap in r²SCAN+rVV10 is typically 20 to 30% too narrow, by our tests."], "values": {"mean_charges_e": {"Sb": 1.21, "Se": -0.66, "S": -0.86}, "charges_of_unlike_sites_e": {"Sb1": 1.23, "Sb2": 1.19, "Sb3": 1.27, "Sb4": 1.11, "Sb5": 1.2, "Sb6": 1.21, "Sb7": 1.26, "Sb8": 1.23, "Se1": -0.64, "Se2": -0.7, "Se3": -0.64, "S1": -0.86, "S2": -0.88, "S3": -0.86, "S4": -0.82, "S5": -0.86, "S6": -0.88, "S7": -0.87, "S8": -0.86, "S9": -0.82}, "mean_basin_volumes_Å3": {"Sb": 22.4, "Se": 29.4, "S": 26.7}}, "structure": {"cell": {"a": 7.746, "b": 11.295, "c": 12.222, "alpha": 90.31, "beta": 108.35, "gamma": 90}, "sites": [["Sb", "2i", 0.0511, 0.4671, 0.3536], ["Sb", "2i", 0.113, 0.3342, 0.9701], ["Sb", "2i", 0.1396, 0.8228, 0.5312], ["Sb", "2i", 0.2049, 0.96, 0.1508], ["Sb", "2i", 0.3083, 0.0334, 0.8532], ["Sb", "2i", 0.3606, 0.168, 0.473], ["Sb", "2i", 0.3928, 0.6721, 0.0293], ["Sb", "2i", 0.4448, 0.5336, 0.6462], ["Se", "2i", 0.0186, 0.1958, 0.7832], ["Se", "2i", 0.0961, 0.8691, 0.944], ["Se", "2i", 0.2711, 0.3048, 0.2863], ["S", "2i", 0.0633, 0.0613, 0.3783], ["S", "2i", 0.1461, 0.3757, 0.5458], ["S", "2i", 0.187, 0.5591, 0.1204], ["S", "2i", 0.2284, 0.6893, 0.7044], ["S", "2i", 0.3143, 0.4431, 0.8739], ["S", "2i", 0.3492, 0.6203, 0.4515], ["S", "2i", 0.3983, 0.1231, 0.0468], ["S", "2i", 0.4345, 0.9414, 0.6212], ["S", "2i", 0.4776, 0.8063, 0.2051]], "relaxed_in": "r²SCAN+rVV10", "starting_structure": "an ordered model of a disordered alloy, made by putting other elements into a structure from the Materials Project or the Crystallography Open Database and relaxing it with the learned potential PET-OMat"}, "ground_state": {"method": "r²SCAN+rVV10", "program": "our DFT code", "energy_above_hull_meV_per_atom": 4, "magnetic_order": "none"}, "run_times": {"this_property": ["Our DFT code, r²SCAN+rVV10 single point with Bader charges (40 atoms, 45 k-points): 60 s on 16 vCPUs (AMD EPYC)."]}}